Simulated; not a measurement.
{"formula": "BaCO3", "space_group": "Pnma", "property": "relaxed structure and ground state", "method": {"name": "BLYP", "program": "dft", "in_general": "The crystal is relaxed with density functional theory in a plane-wave PAW code, using BLYP, a GGA functional, with spin. DFT starts from a learned potential's guess (PET-MAD or PET-OMat) where that lies near the starting structure, and from the starting structure too where the guess goes far. A few collinear magnetic orders are tried wherever a moment survives, and the relaxation keeps the starting symmetry unless such an order lowers it. All this is at 0 K, for perfectly ordered crystals, without zero-point energy, spin–orbit coupling, a Hubbard U or long-range dispersion forces."}, "values": {"volume_Å3_per_atom": 16.41, "density_g_per_cm3": 3.99, "formation_energy_eV_per_atom": -2.324, "band_gap_eV": 4.44, "least_direct_gap_eV": 4.44, "magnetic_order": "none"}, "structure": {"cell": {"a": 6.705, "b": 5.408, "c": 9.052}, "sites": [["Ba", "4c", 0.2457, 0.25, 0.0837], ["C", "4c", 0.0745, 0.25, 0.7436], ["O", "4c", 0.081, 0.25, 0.5999], ["O", "8d", 0.0752, 0.0414, 0.8156]], "relaxed_in": "BLYP", "starting_structure": "a measured one from the Crystallography Open Database", "before_relaxation": {"space_group": "Pnma", "cell": {"a": 6.434, "b": 5.315, "c": 8.904}, "sites": [["Ba", "4c", 0.2456, 0.25, 0.0836], ["C", "4c", 0.0783, 0.25, 0.7444], ["O", "4c", 0.0894, 0.25, 0.5989], ["O", "8d", 0.082, 0.0399, 0.8168]]}}, "measured": ["Measured at an unlisted temperature: a = 6.434 Å, b = 5.315 Å and c = 8.904 Å (Antao and Hassan, The Canadian Mineralogist, 2009; COD 9013804). The relaxed volume is 7.8% larger. In the measured cell, the relaxed fractional coordinates put every atom within 0.06 Å of its measured place."], "notes_on_the_results": {"notes": ["Relaxed BaCO₃: space group Pnma, 20 atoms in the primitive cell, 16.41 Å³ per atom, 3.99 g/cm³", "Neighbours: Ba has 9 O at 2.80 to 2.95 Å. C has 3 O at 1.30 Å. O1 has 1 C at 1.30 Å and 3 Ba (1 at 2.80 and 2 at 2.95 Å). O2 has 1 C at 1.30 Å and 3 Ba (1 at 2.82, 1 at 2.89 and 1 at 2.91 Å). The shortest Ba–C distance is 3.29 Å.", "Formation energy: −2.324 eV per atom, from bcc Ba (space group Im-3m), graphite (space group P6_3/mmc) and O₂ molecules.", "Magnetism: no moments survive from a start with parallel spins.", "Band gap (BLYP): 4.44 eV, direct, at Γ."]}, "run_times": {"this_calculation": ["BLYP single point, 2 runs (20 atoms): 12 s (36 k-points, spin-polarised) and 15 s (120 k-points) on 4 vCPUs (AMD EPYC).", "BLYP relaxation (20 atoms, 36 k-points, 7 steps): 15 s on 4 vCPUs (AMD EPYC).", "BLYP single point with band energies (20 atoms, 36 k-points, bands at 60 k-points): 18 s on 16 vCPUs (Intel Xeon).", "BLYP single point with band energies (20 atoms, 36 k-points, bands at 16 k-points): 9 s on 4 vCPUs (AMD EPYC).", "Together these used 8.2 vCPU-minutes."]}}